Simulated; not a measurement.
{"step": "CH2* → CH* + H*", "face": "γ-TiAl(110)", "about": "Part of a network of reactions for the thermal atomic layer deposition of TiAl on itself. The slab was cut from the crystal at rev-vdW-DF2's lattice (a = 2.808, c = 4.064 Å), and is 8.4 Å thick, with its lowest 57% of atoms held and Al outermost. Its indices are those of the usual four-atom cell, whose a is √2 times that one. In rev-vdW-DF2 it had the lowest surface energy, by only 1 to 3%, of 8 endings of 5 low-index faces that aren't polar, each in its smallest cell, at chemical potentials midway between those of the film's equilibria with its two neighbouring solids. In rev-vdW-DF2's tests of this slab with Cl, CO and an adatom, a finer k-mesh than the energies' moved an energy of adsorption by up to 0.02 eV (1.3%), a wider cell (where the site was the same) by 0.02 eV (1.4%), and more held layers by 0.09 eV (6.0%), where the percentages are of those energies' mean size. The film is taken to be this form of the crystal, though it may grow in another, or be amorphous. The clean slab has no moment in rev-vdW-DF2, but r²SCAN+rVV10 has a magnetic state that is 5 meV an atom lower, which isn't used.", "method": "Plane-wave PAW DFT in our DFT code. rev-vdW-DF2 made the structures and vibrations, from starts that learned potentials proposed, and r²SCAN+rVV10, optB88-vdW and RPBE are single points on those structures. optB88-vdW is close kin to rev-vdW-DF2, so their agreement shows little, and RPBE has no dispersion, so it binds large fragments too weakly. A star marks what is adsorbed. Each fragment is alone in its cell on a clean face, where a film that grows is crowded and rough. Energies are electronic, with no zero-point energy unless they say so. The slab is Al48Ti36, with its lowest 48 atoms held, in a cell of 1.37 nm² by 22.5 Å, with a dipole correction. Its k-mesh is 2×2 shifted for structures and 3×3 for energies, which are extrapolated from a Gaussian smearing of 0.2 eV. Each energy had a search for lower electronic states. rev-vdW-DF2's also tested for a magnet, and the other methods have spin only where it found one. Wavenumbers are with the slab held still, so by the reduced mass the stretch of a bond to one of its atoms is too low, by up to about half where that atom is much the lighter. Reactants and products are each at their lowest found, and apart, from runs that aren't among those timed here. Atoms count as bonded within 1.22 times the sum of their covalent radii plus 0.1 Å, and hollows of different stacking aren't told apart.", "search": "The learned potential PET-MAD began 18 scans and 40 guesses with the bonds half made, and refined the lowest, which it also tried at 24 other places. Another learned potential climbed from 32 copies of the lowest tops. DFT tried 2 of the lowest paths, and a lower one may exist. Moves between sites and conformers are taken to be faster than the step. One calculator jumped between all these structures, which is the likely cause of any warning on its trajectory's energy.", "known_errors": ["Against 15 barriers of small molecules on Ru, Rh, Ir and NiAl, derived from measurements (three are those of functionals that match molecular beams, one of them RPBE), the mean absolute error was 0.41 eV (46% of the mean size) in rev-vdW-DF2, 0.50 (55%) in r²SCAN+rVV10, 0.35 (39%) in optB88-vdW and 0.16 (18%) in RPBE. On average rev-vdW-DF2 put the 7 from the gas 0.56 eV (77%) too low, the 5 splittings on the surface 0.29 eV (31%) too low and the 3 recombinations 0.28 eV (22%) too high. In rev-vdW-DF2, 29 differences between them of over 0.2 eV (0.87 on average) were 58% off, and 86% had the right sign. So rev-vdW-DF2 missed our pass mark (0.2 eV and 25%, with differences under 50% off and 85% right in sign). RPBE met it. Trends between faces are barely tested. No measured case had a halogen, a precursor or a large ligand, or was on Mo or a silicide.", "A random 162 steps were searched again on PET-MAD alone, about three times as hard and from another seed. In rev-vdW-DF2 its top was over 0.1 eV lower (about 14% of a typical barrier) in 24, and that much higher in 11. Only 10 of the lower ones were converged saddles that lead to the products, and those were at most 0.5 eV lower.", "As a test of the program alone, VASP made r²SCAN+rVV10 single points on the same structures for 1099 steps of smaller fragments without spin. Its barriers differed from our DFT code's by a mean 0.004 eV (0.6% of their mean size), and by at most 0.03."], "outcome": "The top is a saddle that was converged on DFT's forces, with a negative curvature along its mode. DFT relaxations from its two sides gave the structures before and after it. Those could stop at 0.05 eV/Å, so either may be a shelf and no true minimum.", "top_above_the_reactants_eV": {"rev-vdW-DF2": 0.46, "r²SCAN+rVV10": 0.48, "optB88-vdW": 0.48, "RPBE": 0.5, "range": "0.04 eV, 8% of their mean size (0.02 eV without RPBE)"}, "reaction_energy_eV": {"rev-vdW-DF2": -0.37, "r²SCAN+rVV10": -0.41, "optB88-vdW": -0.39, "RPBE": -0.29, "range": "0.12 eV, 33% of their mean size (0.04 eV without RPBE)", "signs": "agree"}, "rates": {"about": "By transition-state theory, at kT/h over the highest in free energy of the top and the two sides, with no tunnelling, diffusion or count of equivalent paths. Where two fragments meet, a constant is per site, and is to be multiplied by both coverages. The adsorbate's atoms vibrate harmonically on a rigid slab, with imaginary modes and those under 50 cm⁻¹ raised to that, which understates the entropy of what is loosely bound.", "°C": [200, 300, 400], "forward": {"rev-vdW-DF2_zero_point_change_to_the_top_eV": -0.13, "rev-vdW-DF2_prefactor_over_the_top_at_300_°C_per_s": "9.4e+12", "log10_rate_constant_per_s": {"rev-vdW-DF2": [9.4, 10.1, 10.5], "r²SCAN+rVV10": [9.2, 9.9, 10.4], "optB88-vdW": [9.2, 9.9, 10.4], "RPBE": [9.0, 9.7, 10.3], "range": [0.4, 0.4, 0.2], "range_without_RPBE": [0.2, 0.2, 0.1]}}, "backward": {"rev-vdW-DF2_zero_point_change_to_the_top_eV": -0.04, "rev-vdW-DF2_prefactor_over_the_top_at_300_°C_per_s": "8.5e+12", "log10_rate_constant_per_s": {"rev-vdW-DF2": [4.4, 5.9, 7.0], "r²SCAN+rVV10": [3.7, 5.4, 6.5], "optB88-vdW": [4.0, 5.6, 6.7], "RPBE": [4.9, 6.3, 7.3], "range": [1.2, 0.9, 0.8], "range_without_RPBE": [0.7, 0.5, 0.5]}}}, "in_rev-vdW-DF2": {"apart": {"CH2*": "C to 2 Al and 2 Ti; H to 1 Ti", "CH*": "C to 2 Al and 2 Ti", "H*": "H to 1 Al and 2 Ti"}, "along_the_path": {"before": {"eV_against_the_top_on_the_structures_mesh": -0.47, "parting_C1–H3_Å": 1.15, "bonded": "C to 2 Al and 2 Ti; H to 1 Ti"}, "top": {"eV_against_the_top_on_the_structures_mesh": 0.0, "parting_C1–H3_Å": 1.66, "bonded": "C to 2 Al and 2 Ti; H to 1 Ti"}, "after": {"eV_against_the_top_on_the_structures_mesh": -0.86, "parting_C1–H3_Å": 2.85, "bonded": "C to 2 Al and 2 Ti; H to 1 Al and 2 Ti"}}, "at_the_top": {"bonds_to_the_slab_Å": {"C1–Al(s)": [2.1, 2.13], "C1–Ti(s)": [2.13, 2.24], "H3–Ti(s)": [1.81]}, "own_bonds_Å": {"C1–H2": 1.1}, "bader_charge_e": -2.03, "bader_charges_e": {"C1": -1.65, "H2": 0.03, "H3": -0.41}, "work_function_eV": {"clean": 4.29, "with_it": 4.15}, "d_band_centre_of_the_bonded_atoms_when_clean_eV": 1.13, "largest_move_of_a_slab_atom_Å": 0.13, "wavenumbers_cm-1": "968i 258 471 479 497 737 836 1466 2932", "structure_Å": "C1 0.00 0.00 0.40; H2 -0.04 0.03 1.50; H3 -0.43 1.60 0.43; Ti(s) 0.00 -1.33 -1.27; Ti(s) 0.02 1.44 -1.32; Al(s) 2.08 0.01 0.07; Al(s) -2.10 -0.05 0.07"}}, "run_times": ["a search for a fragment's poses with the learned potential PET-MAD (87 atoms): 105 s on 16 vCPUs (AMD EPYC).", "a search for a step's saddles with the learned potential PET-MAD (87 atoms): 346 s on 16 vCPUs (AMD EPYC).", "rev-vdW-DF2 search for a saddle and its ends in our DFT code, with the learned potential PET-MAD choosing the steps (87 atoms): 384 s on 16 vCPUs (AMD EPYC).", "rev-vdW-DF2 relaxation of a slab in our DFT code (84 atoms): 24 s on 16 vCPUs (AMD EPYC).", "rev-vdW-DF2 single point on a slab in our DFT code, with a search for lower electronic states, 3 runs (84 to 87 atoms): 16 to 299 s each on 16 vCPUs (AMD EPYC).", "r²SCAN+rVV10 single point on a slab in our DFT code, with a search for lower electronic states, 2 runs (84 to 87 atoms): 80 to 109 s each on 16 vCPUs (AMD EPYC).", "optB88-vdW single point on a slab in our DFT code, with a search for lower electronic states, 2 runs (84 to 87 atoms): 35 to 44 s each on 16 vCPUs (AMD EPYC).", "RPBE single point on a slab in our DFT code, with a search for lower electronic states, 2 runs (84 to 87 atoms): 23 to 33 s each on 16 vCPUs (AMD EPYC).", "searches for saddles and their ends with a learned potential, and not DFT (87 atoms): 12 s on one shared H100.", "rev-vdW-DF2 force constants of an adsorbate by finite differences in our DFT code (87 atoms): 253 s on 16 vCPUs (AMD EPYC)."]}